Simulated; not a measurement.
{"material": "I-4 Ti₃Ge(110) on R-3m PtCoO₂(0001)", "family": "joints between two conductors", "design": {"substrate": "PtCoO2", "film": "Ti3Ge", "fit": 1}, "method": "One abrupt interface between two stoichiometric slabs in vacuum, at 0 K, with the film strained to the substrate. Indices are on the axes of each space group's standard setting. Each crystal was relaxed beforehand in r²SCAN+rVV10 in VASP. The learned potential PET-MAD ranked its faces and endings, and with D3 chose the arrangement, and but for magnetic metals and some other magnets set the film's thinning and inner displacements and each slab's far face, which DFT holds as they are. r²SCAN+rVV10 in our DFT code (PAW, 480 eV, dipole correction) relaxed up to 6 Å on each side of the interface, and the same atoms of each slab alone, for up to three pairs of endings. The values are those of the pair with the highest work of separation less the cost of its two cuts, which is the potential's less what the bare slabs gain in DFT.", "check_against_measurements": {"summary": "The works were compared with published values for 30 pairs. The 6 pairs of solid elements, whose values rest on estimated surface energies, were 0.27 J/m² off (root mean square), but the 24 of a metal on a carbide, nitride or boride, mostly measured as liquid drops and then raised by 28% (the median by which the solid metals' calculated surface energies exceed their liquids' measured surface tensions), were 1.3 J/m² too high on average, and their differences hardly beat predicting none (1.15 against 1.26 J/m²). The work functions of 41 faces, nearly all of elements, were 0.31 eV off, and 0.11 eV too low on average. Works between other compounds, and the distance, are unchecked. About a fifth of the library was added after this comparison: most of its magnets, ordered alloys and semimetals, every crystal of over 24 atoms, and those with Pr, Nd or a noble gas.", "properties": {"work of separation": {"bar": "missed, with an error in a change of 1.18 J/m², against a bar of 0.45 and 1.44 for predicting no change", "least_change_taken_as_resolved": "1.45 J/m²"}, "contact potential": {"bar": "missed, with an error in a change of 0.41 eV, against a bar of 0.30 and 0.82 for predicting no change", "least_change_taken_as_resolved": "0.45 eV"}}}, "warnings": ["Nothing tests how far the two crystals would react in time, or whether this interface could be grown. Other faces, endings or oxygen contents can give very different values."], "caution": "Some of these results are doubtful; see the notes after them.", "substrate": {"formula": "PtCoO2", "space_group": "R-3m", "lattice_lengths_A": [2.815, 2.815, 17.819], "face": "(0001)", "cells_in_the_ending": 1, "outer_planes_before_relaxing": "Pt, O at 2.0 Å, Co at 3.0 Å", "on_the_relaxed_bare_face": "each element's outermost atom lies at a depth of 0.0 Å for Pt, 2.0 Å for O and 3.0 Å for Co", "bare_work_function_eV": 5.24}, "film": {"formula": "Ti3Ge", "space_group": "I-4", "lattice_lengths_A": [10.184, 10.184, 5.129], "face": "(110)", "cells_in_the_ending": 1, "outer_planes_before_relaxing": "Ti₂, TiGe at 0.5 Å, Ge at 1.1 Å, Ti at 1.5 Å", "on_the_relaxed_bare_face": "each element's outermost atom lies at a depth of 0.0 Å for Ti and 0.2 Å for Ge", "note": "The lattice lengths are the unstrained crystal's, and the bare levels the strained film's.", "bare_work_function_eV": 3.53}, "fit": "1 cell of Ti₃Ge(110) on 5 of PtCoO₂(0001), with [001] along [10-10], in 34.3 Å² and 72 atoms; the film is strained by −2.3% and −4.9% in the plane and +2.4% along its normal", "values": {"work_of_separation_J_per_m2": 6.34, "shortest_distance_across_A": 2.48, "contact_potential_eV": -1.71}, "standard_errors": {}, "definitions": {"work_of_separation_J_per_m2": "The energy to part the interface into two relaxed slabs, with the film still strained.", "shortest_distance_across_A": "The shortest distance between an atom of the substrate and one of the film.", "contact_potential_eV": "The film's work function less the substrate's, on the bare faces that join."}, "search": ["the learned potential PET-MAD, with D3's dispersion, relaxed 32 placings of 2 pairs of endings, and has a work of separation of 6.37 J/m² for this one", "PtCoO₂ ends, before relaxing and in one cell of its face, in Pt, O at 2.0 Å, Co at 3.0 Å", "Ti₃Ge ends, before relaxing and in one cell of its face, in Ti₂, TiGe at 0.5 Å, Ge at 1.1 Å, Ti at 1.5 Å"], "other_endings": ["in the same DFT with PtCoO₂ ending in O, Co at 1.0 Å, O at 1.9 Å, which ranks 1.41 J/m² behind: contact potential −4.37 eV and work of separation 4.95 J/m², with a bare work function of 7.90 eV for PtCoO₂ and Ti–O nearest across (its joined cell's furthest atom, of Ge, moved 0.71 Å)"], "bonding": "shortest distance across 2.48 Å (Ti–Pt, the film's atom first); contacts within 1.17 times their covalent radii and 0.7 Å of both atoms' shortest: Ti–Pt 37.9 per nm² at 2.48–3.00 Å, Ge–Pt 8.7 per nm² at 2.64–2.95 Å", "structure": {"cell_A": [[0.0, 4.876, 0.0], [-7.038, -2.438, 0.0], [0.0, 0.0, 38.4]], "symbols": "O Co O Pt O Co O Pt O Co O Pt O Co O Pt O Co O Pt O Co O Pt O Co O Pt O Co O Pt O Co O Pt O Co O Pt Ti Ti Ge Ti Ge Ti Ti Ti Ti Ti Ti Ge Ti Ge Ti Ti Ti Ti Ge Ti Ge Ti Ti Ti Ti Ti Ti Ge Ti Ge Ti Ti", "substrate_atoms": 40, "positions_from_the_learned_potential_A": [[-4.22, 0.81, 6.75], [-5.63, 1.62, 7.62], [-7.04, 2.44, 8.61], [-0.0, 4.88, 10.58], [-7.03, 2.44, 12.58], [-4.23, 0.82, 13.54], [-5.64, 1.64, 14.49], [-5.62, 1.69, 16.68], [-1.41, 0.81, 6.75], [-2.81, 1.62, 7.62], [-4.22, 2.44, 8.61], [-4.22, 2.44, 10.58], [-4.22, 2.44, 12.58], [-1.41, 0.8, 13.54], [-2.81, 1.62, 14.48], [-2.77, 1.52, 16.6], [-2.81, 3.25, 6.75], [-4.22, -0.81, 7.62], [-5.63, -0.0, 8.61], [-5.63, -0.0, 10.58], [-5.63, 0.01, 12.58], [-2.8, 3.26, 13.55], [-4.22, -0.8, 14.51], [-4.26, -0.74, 16.66], [-5.63, -1.63, 6.75], [-7.04, -0.81, 7.62], [-1.41, 2.44, 8.61], [-1.41, 2.44, 10.58], [-1.41, 2.44, 12.58], [-5.63, -1.62, 13.54], [-0.0, 1.62, 14.47], [-7.0, -0.82, 16.63], [-7.04, 0.81, 6.75], [-1.41, 4.06, 7.62], [-2.81, -0.0, 8.61], [-2.82, -0.0, 10.58], [-2.82, 0.0, 12.58], [-0.02, 3.26, 13.55], [-1.41, 4.07, 14.5], [-1.35, 3.85, 17.56], [-1.92, 3.74, 31.65], [-6.37, 2.43, 31.47], [-6.87, -0.03, 31.43], [-4.34, 0.11, 30.97], [-3.93, 2.55, 30.76], [-1.76, 1.1, 30.12], [-5.88, -1.17, 29.08], [-0.3, 3.85, 29.04], [-2.96, 3.85, 28.63], [-4.4, 1.27, 28.52], [-1.43, 1.12, 27.43], [-6.34, 0.21, 26.95], [-5.94, 2.62, 26.34], [-3.38, 2.38, 26.39], [-3.94, -0.01, 25.92], [-1.36, 3.78, 25.81], [-1.84, 1.34, 24.43], [-6.29, -0.02, 24.31], [-6.85, 2.4, 23.84], [-4.3, 2.59, 23.89], [-3.9, 0.19, 23.28], [-1.77, 3.56, 22.83], [-5.82, 1.24, 21.68], [-0.29, 1.39, 21.65], [-2.9, 1.43, 21.26], [-4.39, -1.19, 21.18], [-1.44, 3.7, 20.22], [-6.31, 2.61, 19.6], [-5.93, 0.17, 18.71], [-3.41, 0.01, 19.03], [-3.99, 2.47, 18.53], [-1.34, 1.39, 18.68]], "relaxed_positions_A": [[-4.22, 0.81, 6.75], [-5.63, 1.62, 7.62], [-7.04, 2.44, 8.61], [-0.0, 4.88, 10.58], [-7.04, 2.44, 12.58], [-4.23, 0.82, 13.55], [-5.65, 1.64, 14.52], [-5.6, 1.69, 16.68], [-1.41, 0.81, 6.75], [-2.81, 1.62, 7.62], [-4.22, 2.44, 8.61], [-4.22, 2.44, 10.58], [-4.23, 2.44, 12.58], [-1.41, 0.8, 13.55], [-2.81, 1.63, 14.49], [-2.75, 1.5, 16.59], [-2.81, 3.25, 6.75], [-4.22, -0.81, 7.62], [-5.63, -0.0, 8.61], [-5.63, -0.0, 10.58], [-5.63, 0.0, 12.58], [-2.8, 3.26, 13.56], [-4.23, -0.8, 14.52], [-4.27, -0.74, 16.65], [-5.63, -1.63, 6.75], [-7.04, -0.81, 7.62], [-1.41, 2.44, 8.61], [-1.41, 2.44, 10.58], [-1.41, 2.45, 12.58], [-5.64, -1.62, 13.55], [-0.01, 1.62, 14.49], [-7.01, -0.84, 16.64], [-7.04, 0.81, 6.75], [-1.41, 4.06, 7.62], [-2.81, -0.0, 8.61], [-2.82, -0.0, 10.58], [-2.83, 0.0, 12.58], [-0.02, 3.26, 13.56], [-1.41, 4.07, 14.51], [-1.38, 3.78, 17.65], [-1.88, 3.71, 31.7], [-6.33, 2.4, 31.52], [-6.83, -0.06, 31.48], [-4.3, 0.07, 31.02], [-3.89, 2.52, 30.81], [-1.72, 1.07, 30.18], [-5.84, -1.2, 29.13], [-0.26, 3.81, 29.09], [-2.92, 3.81, 28.68], [-4.37, 1.23, 28.57], [-1.4, 1.08, 27.48], [-6.31, 0.17, 27.0], [-5.9, 2.59, 26.39], [-3.35, 2.35, 26.44], [-3.9, -0.05, 25.97], [-1.32, 3.74, 25.86], [-1.8, 1.3, 24.48], [-6.26, -0.05, 24.36], [-6.81, 2.36, 23.89], [-4.26, 2.56, 23.94], [-3.88, 0.15, 23.34], [-1.73, 3.52, 22.88], [-5.78, 1.2, 21.67], [-0.24, 1.36, 21.69], [-2.87, 1.39, 21.3], [-4.34, -1.23, 21.21], [-1.43, 3.69, 20.25], [-6.27, 2.62, 19.64], [-5.94, 0.18, 18.72], [-3.43, 0.0, 19.04], [-3.92, 2.47, 18.55], [-1.31, 1.37, 18.71]], "largest_force_eV_per_A": 0.026}, "notes_on_the_results": {"warnings": ["The crystals have begun to react or mix, and the values include that. These atoms have lost at least half of their shortest bonds to their own crystal, and are bonded to the other: 1 Pt of PtCoO₂ (from O to Ti)."]}, "run_times": ["structure search with the learned potential PET-MAD and D3 (72 atoms): 167 s on 16 vCPUs (Intel Xeon).", "r²SCAN+rVV10 relaxation of a slab in our DFT code, 5 runs (32 to 72 atoms): 27 to 171 s each on 16 vCPUs (AMD EPYC, Intel Xeon).", "r²SCAN+rVV10 single point of a slab in our DFT code, 5 runs (32 to 72 atoms): 54 to 216 s each on 16 vCPUs (AMD EPYC, Intel Xeon)."]}